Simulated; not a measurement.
{"series": "Capture at the (+2/+1) level of C_i in 4H-SiC, alone and with a neighbouring defect", "what_changes": "the neighbour", "about": "These values are gathered from the members' own records, and the series may have further members that aren't given here. A pair of members is compared in the methods that have both. The methods disagree on it if two put it in opposite orders, each by more than any stated margin, and it's otherwise too close to tell if one is within that margin. Signs are counted likewise. A percentage is null where the mean size is within the margin. Agreement between methods doesn't show that they're right.", "quantities": [{"quantity": "the level above the valence band, in eV", "methods_and_checks": ["DFT, in supercells of 120 to 224 sites, with the screened hybrid HSE06, r²SCAN with 1/ε∞ of exact exchange (DD-r²SCAN), the middle-range hybrid HISS and plain r²SCAN. Each has its own band edges and its own curves, along the line between the two charges' minima. A small v is a vacancy. HSE06's levels passed their lab check, missing 55 measured ones, mostly in Si, Ge and GaN, by 0.13 eV on average (10% of the gap), while HISS's and r²SCAN's failed it. HSE06's differences within a host missed by 0.14 eV, nearly their own mean size, its only three in oxides were about 0.4 eV too shallow, and no gate oxide or silicon nitride was checked."], "members": [{"member": "C_i", "HSE06": 1.0, "HISS": 1.17, "r²SCAN": 0.65}, {"member": "B_C–C_i", "note": "It lies on the hexagonal site of C. Its own record has further notes. In B_C–C_i(+2), B has left its site. In B_C–C_i(+1), B has left its site.", "HSE06": 1.48, "DD-r²SCAN": 1.66, "HISS": 1.83, "r²SCAN": 1.11}, {"member": "C_Si–C_i", "note": "It lies on the quasi-cubic site of Si. Its own record has further notes.", "HSE06": 1.13, "DD-r²SCAN": 1.18, "HISS": 1.3, "r²SCAN": 0.74}, {"member": "C_i–C_i", "HSE06": 0.33, "r²SCAN": 0.06}, {"member": "C_i–O_i", "HSE06": 1.14, "DD-r²SCAN": 1.21, "HISS": 1.31, "r²SCAN": 0.78}, {"member": "P_C–C_i", "note": "It lies on the quasi-cubic site of C. Its own record has further notes. At the charge +2 the two parts aren't bonded to each other, but lie on opposite sides of one Si. At the charge +1 the two parts aren't bonded to each other, but lie on opposite sides of one Si.", "DD-r²SCAN": 0.93, "HISS": 1.03, "r²SCAN": 0.45}, {"member": "P_Si–C_i", "note": "It lies on the hexagonal site of Si. Its own record has further notes.", "HSE06": 0.74, "DD-r²SCAN": 0.77, "HISS": 0.88}, {"member": "S_C–C_i", "note": "It lies on the quasi-cubic site of C. Its own record has further notes. At the charge +2 the two parts aren't bonded to each other, but lie on opposite sides of one Si. At the charge +1 the two parts aren't bonded to each other, but lie on opposite sides of one Si.", "DD-r²SCAN": 1.51, "HISS": 1.66}, {"member": "Ti_Si–C_i", "note": "It lies on the quasi-cubic site of Si. +1 is never the stable charge. Its own record has further notes.", "HSE06": 1.02, "DD-r²SCAN": 1.1, "HISS": 1.23, "r²SCAN": 0.65}, {"member": "Ge_Si–C_i", "note": "It lies on the hexagonal site of Si. Its own record has further notes."}]}, {"quantity": "the mean of the two charges' relaxation energies, in eV", "methods_and_checks": ["DFT, in supercells of 120 to 224 sites, with the screened hybrid HSE06, r²SCAN with 1/ε∞ of exact exchange (DD-r²SCAN), the middle-range hybrid HISS and plain r²SCAN. Each has its own band edges and its own curves, along the line between the two charges' minima. A small v is a vacancy. These missed their lab check: 20 in HSE06, mostly in GaN, were too large by 0.17 eV on average (53% of their mean), as an offset and not a factor, though changes within a host were good to 28%."], "members": [{"member": "C_i", "HSE06": 0.54, "HISS": 0.6, "r²SCAN": 0.47}, {"member": "B_C–C_i", "note": "It lies on the hexagonal site of C. Its own record has further notes. In B_C–C_i(+2), B has left its site. In B_C–C_i(+1), B has left its site.", "DD-r²SCAN": 0.58, "HISS": 0.6, "r²SCAN": 0.54}, {"member": "C_Si–C_i", "note": "It lies on the quasi-cubic site of Si. Its own record has further notes.", "HSE06": 0.45, "DD-r²SCAN": 0.47, "HISS": 0.5, "r²SCAN": 0.42}, {"member": "C_i–C_i", "HSE06": 0.57, "DD-r²SCAN": 0.55, "r²SCAN": 0.43}, {"member": "C_i–O_i", "HSE06": 0.43, "HISS": 0.49, "r²SCAN": 0.4}, {"member": "P_C–C_i", "note": "It lies on the quasi-cubic site of C. Its own record has further notes. At the charge +2 the two parts aren't bonded to each other, but lie on opposite sides of one Si. At the charge +1 the two parts aren't bonded to each other, but lie on opposite sides of one Si.", "HSE06": 0.71, "HISS": 0.85, "r²SCAN": 0.64}, {"member": "P_Si–C_i", "note": "It lies on the hexagonal site of Si. Its own record has further notes.", "HSE06": 0.49, "DD-r²SCAN": 0.48, "HISS": 0.54, "r²SCAN": 0.41}, {"member": "S_C–C_i", "note": "It lies on the quasi-cubic site of C. Its own record has further notes. At the charge +2 the two parts aren't bonded to each other, but lie on opposite sides of one Si. At the charge +1 the two parts aren't bonded to each other, but lie on opposite sides of one Si.", "HSE06": 0.45, "HISS": 0.51, "r²SCAN": 0.41}, {"member": "Ti_Si–C_i", "note": "It lies on the quasi-cubic site of Si. +1 is never the stable charge. Its own record has further notes.", "HSE06": 0.88, "DD-r²SCAN": 0.87, "HISS": 1.0, "r²SCAN": 0.76}, {"member": "Ge_Si–C_i", "note": "It lies on the hexagonal site of Si. Its own record has further notes."}]}, {"quantity": "the classical barrier to capturing an electron, in eV, where the level is in the gap and the curves give one under 2.5", "methods_and_checks": ["DFT, in supercells of 120 to 224 sites, with the screened hybrid HSE06, r²SCAN with 1/ε∞ of exact exchange (DD-r²SCAN), the middle-range hybrid HISS and plain r²SCAN. Each has its own band edges and its own curves, along the line between the two charges' minima. A small v is a vacancy. These missed their lab check: half of 16 in HSE06 were 0.12 to 2.3 eV where the measured activation energy is under 0.09, so a high one doesn't show that the real capture is slow."], "members": [{"member": "C_i", "note": "HSE06's, HISS's and r²SCAN's rest on an extended curve."}, {"member": "B_C–C_i", "note": "It lies on the hexagonal site of C. Its own record has further notes. In B_C–C_i(+2), B has left its site. In B_C–C_i(+1), B has left its site. HSE06's is not found, as the level stops moving."}, {"member": "C_Si–C_i", "note": "It lies on the quasi-cubic site of Si. Its own record has further notes. HSE06's and r²SCAN's rest on an extended curve."}, {"member": "C_i–C_i", "note": "HSE06's, DD-r²SCAN's, HISS's and r²SCAN's rest on an extended curve."}, {"member": "C_i–O_i", "note": "DD-r²SCAN's, HISS's and r²SCAN's rest on an extended curve."}, {"member": "P_C–C_i", "note": "It lies on the quasi-cubic site of C. Its own record has further notes. At the charge +2 the two parts aren't bonded to each other, but lie on opposite sides of one Si. At the charge +1 the two parts aren't bonded to each other, but lie on opposite sides of one Si. HISS's and r²SCAN's rest on an extended curve."}, {"member": "P_Si–C_i", "note": "It lies on the hexagonal site of Si. Its own record has further notes. HSE06's, DD-r²SCAN's, HISS's and r²SCAN's rest on an extended curve."}, {"member": "S_C–C_i", "note": "It lies on the quasi-cubic site of C. Its own record has further notes. At the charge +2 the two parts aren't bonded to each other, but lie on opposite sides of one Si. At the charge +1 the two parts aren't bonded to each other, but lie on opposite sides of one Si. HSE06's, DD-r²SCAN's, HISS's and r²SCAN's rest on an extended curve."}, {"member": "Ti_Si–C_i", "note": "It lies on the quasi-cubic site of Si. +1 is never the stable charge. Its own record has further notes. HSE06's is not found, as the level stops moving."}, {"member": "Ge_Si–C_i", "note": "It lies on the hexagonal site of Si. Its own record has further notes. HSE06's, HISS's and r²SCAN's rest on an extended curve."}]}, {"quantity": "the classical barrier to capturing a hole, in eV, where the level is in the gap and the curves give one under 2.5", "methods_and_checks": ["DFT, in supercells of 120 to 224 sites, with the screened hybrid HSE06, r²SCAN with 1/ε∞ of exact exchange (DD-r²SCAN), the middle-range hybrid HISS and plain r²SCAN. Each has its own band edges and its own curves, along the line between the two charges' minima. A small v is a vacancy. These missed their lab check: half of 16 in HSE06 were 0.12 to 2.3 eV where the measured activation energy is under 0.09, so a high one doesn't show that the real capture is slow."], "members": [{"member": "C_i", "r²SCAN": 0.02}, {"member": "B_C–C_i", "note": "It lies on the hexagonal site of C. Its own record has further notes. In B_C–C_i(+2), B has left its site. In B_C–C_i(+1), B has left its site."}, {"member": "C_Si–C_i", "note": "It lies on the quasi-cubic site of Si. Its own record has further notes."}, {"member": "C_i–C_i", "HSE06": 0.02, "DD-r²SCAN": 0.0, "HISS": 0.01, "r²SCAN": 0.08}, {"member": "C_i–O_i", "r²SCAN": 0.09}, {"member": "P_C–C_i", "note": "It lies on the quasi-cubic site of C. Its own record has further notes. At the charge +2 the two parts aren't bonded to each other, but lie on opposite sides of one Si. At the charge +1 the two parts aren't bonded to each other, but lie on opposite sides of one Si.", "HSE06": 0.01, "DD-r²SCAN": 0.05, "HISS": 0.05, "r²SCAN": 0.01}, {"member": "P_Si–C_i", "note": "It lies on the hexagonal site of Si. Its own record has further notes.", "HSE06": 0.08, "r²SCAN": 0.0}, {"member": "S_C–C_i", "note": "It lies on the quasi-cubic site of C. Its own record has further notes. At the charge +2 the two parts aren't bonded to each other, but lie on opposite sides of one Si. At the charge +1 the two parts aren't bonded to each other, but lie on opposite sides of one Si."}, {"member": "Ti_Si–C_i", "note": "It lies on the quasi-cubic site of Si. +1 is never the stable charge. Its own record has further notes.", "HSE06": 0.0, "DD-r²SCAN": 0.01, "HISS": 0.01, "r²SCAN": 0.01}, {"member": "Ge_Si–C_i", "note": "It lies on the hexagonal site of Si. Its own record has further notes."}]}]}